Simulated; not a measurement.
{"formula": "Tb4IrIn", "space_group": "F-43m", "property": "electric field gradients and quadrupole couplings", "method": {"name": "r²SCAN", "program": "our DFT code", "known_error": "These runs use's own PAW data, which differ from the ground state's."}, "notes": ["The gradients are for atoms at rest. Vzz is the tensor's principal value of largest size. A coupling is the size of eQVzz/h, for the isotope's tabulated quadrupole moment Q (Stone, IAEA, INDC(NDS)-0833, 2021). A site's number counts its element's sites in the structure's order.", "Spin–orbit coupling is left out, which can move the gradients at and beside Ir and In. In our tests it moved some heavy elements' by next to nothing, and Bi's in Bi₂Se₃ by over half.", "In our tests on five metals of lanthanides with 4f in the core, each relaxed in both codes, our DFT code's and VASP's gradients at atoms other than the lanthanide and Pt differed by up to a quarter, and small ones and their asymmetries by more.", "Any hyperfine field from the 4f moments of Tb is left out.", "The remaining notes are on the crystal's structure and ground state.", "Tb is calculated as trivalent, with its 4f electrons held in the core, so their moment and levels are left out. Its PAW file is pslibrary's, regenerated with an added f projector that was set by agreement with VASP.", "The ground state's values with spin–orbit coupling are our DFT code's without it, plus the changes that VASP finds in r²SCAN, since our DFT code can't add it with our PAW files that hold 4f electrons in the core."], "caution": "Some of these results are doubtful; see the notes after them.", "values": {"sites": {"Tb1": {"Vzz_1e21_V_per_m2": null}, "Tb2": {"Vzz_1e21_V_per_m2": null}, "Tb3": {"Vzz_1e21_V_per_m2": null}, "Ir": {"Vzz_1e21_V_per_m2": 28.5, "asymmetry": 0.0, "Vzz_axis": "along ⟨111⟩", "isotope": "191Ir", "quadrupole_coupling_size_MHz": 562, "highest_NQR_line_MHz": 281}, "In": {"Vzz_1e21_V_per_m2": 10.5, "asymmetry": 0.0, "isotope": "115In", "quadrupole_coupling_size_MHz": 196, "highest_NQR_line_MHz": 32.6}}}, "structure": {"cell": {"a": 13.662}, "sites": [["Tb", "16e", 0.0986, 0.0986, 0.0986], ["Tb", "24f", 0.3096, 0, 0], ["Tb", "24g", 0.559, 0.25, 0.25], ["Ir", "16e", 0.8911, 0.8911, 0.8911], ["In", "16e", 0.3326, 0.3326, 0.3326]], "relaxed_in": "r²SCAN", "starting_structure": "a calculated one from the Materials Project"}, "ground_state": {"method": "r²SCAN", "program": "our DFT code", "energy_above_hull_meV_per_atom": null, "magnetic_order_without_4f_moments": "none"}, "notes_on_the_results": {"notes": ["In 10²¹ V/m², Vzz comes out as −1.9 (asymmetry 0.00) at Tb1, +3.3 (asymmetry 0.66) at Tb2 and −12.7 (asymmetry 0.13) at Tb3. That isn't given as a value, since the 4f electrons are frozen as a round shell, which leaves out their own gradient.", "Among the atoms of Ir, Vzz lies along 4 different directions.", "By Löwdin's projections in our DFT code, Ir's d orbitals hold 8.12 electrons, and dxy + dx²−y² − (dxz + dyz)/2 − dz² is −0.05, with z along the axis of Vzz. These counts move charge from anions to cations, so they compare only between sites with like neighbours, and to about 0.03 electron. A positive imbalance makes Vzz more positive, but uneven p orbitals, which aren't counted, often outweigh it.", "The gradient at Ir is less sure than the known error says.", "At In, a coarser mesh of k-points may change the gradient by up to a quarter, or by 0.04 × 10²¹ V/m² where it is small.", "The remaining notes are on the crystal's structure and ground state.", "We don't give the energy above the hull, which is in doubt."]}, "run_times": {"this_property": ["Our DFT code, r²SCAN single point with electric field gradients (24 atoms, 7×7×7 k-mesh): 3.8 min on 4 vCPUs (Intel Xeon).", "Our DFT code, r²SCAN single point with electric field gradients on a coarser k-mesh as a check (24 atoms, 5×5×5 k-mesh): 41 s on 4 vCPUs (Intel Xeon).", "Our DFT code, r²SCAN single point (24 atoms, 5×5×5 k-mesh): 63 s on 4 vCPUs (AMD EPYC).", "Together these used 22 vCPU-minutes."]}}